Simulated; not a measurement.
{"formula": "NaMg2VF8", "space_group": "Cmmm", "property": "magnetocrystalline anisotropy and orbital moments", "method": {"name": "r²SCAN with spin–orbit coupling, in the projected form, by second variation", "program": "dft", "known_error": "Our tests hardly cover such a crystal, and so don't give its error. r²SCAN has no unique form for spins that can tilt. On 60 random magnets with small cells, in the DFT code but with older PAW data and coarser k-meshes, the spin–orbit part in its multicollinear form, which we trust less, differed from the projected form's by a median of 21%, and had the other sign for 6. In the projected form, second variation came within 10% of self-consistent runs for 56 of the 58 of those that had both."}, "notes": ["These values belong to the calculated collinear order, which may well not be the real one, and another order would have others.", "The anisotropy is for 0 K, and includes the dipolar energy. We haven't tested the orbital moments against measurements.", "The remaining notes are on the crystal's structure and ground state.", "In our tests on five chlorides and bromides, the gap in r²SCAN with a U was up to 1.5 eV too narrow. We have tested no fluoride, whose gap may be several eV too narrow.", "r²SCAN+U can choose the wrong magnetic order, or give one to a crystal that really has none."], "caution": "Some of these results are doubtful; see the notes after them.", "values": {"anisotropy_constant_MJ_per_m3": 0.097, "anisotropy_energy_meV_per_magnetic_atom": 0.085, "easy_axis": "c", "hard_axis": "a", "direction_is_clear_of_the_known_error": null, "spin_magnetisation_T": 0.17, "orbital_moments_μB": {"spins along c": {"V": -0.043}, "spins along b": {"V": -0.037}}}, "structure": {"cell": {"a": 6.656, "b": 6.729, "c": 6.264}, "sites": [["Na", "2a", 0, 0, 0], ["Mg", "4l", 0, 0.5, 0.2457], ["V", "2d", 0, 0, 0.5], ["F", "4i", 0, 0.3185, 0], ["F", "4j", 0, 0.3023, 0.5], ["F", "8o", 0.2023, 0, 0.283]], "relaxed_in": "r²SCAN+U (U = 1 eV on V)", "starting_structure": "a calculated one from the Alexandria database"}, "ground_state": {"method": "r²SCAN+U", "program": "dft", "energy_above_hull_meV_per_atom": 31, "magnetic_order": "ferromagnetic", "kind_of_order_is_decided_in_this_method": false}, "notes_on_the_results": {"notes": ["These values may be far off, even in sign, since it is an insulator whose V has 2 of one spin's d orbitals, and none of the other's, over 80% full.", "Spin–orbit coupling is added to the collinear state by second variation. In r²SCAN the spin moments within atomic spheres are V 1.52 μB. This calculation leaves out the U, so its moments and gap differ from the ground state's. Without spin–orbit coupling, and on a rough k-mesh, the gap is about 1.0 eV.", "The easiest direction comes out as c. Spins along b cost 0.085 meV per magnetic atom more, and along a, the hardest, 0.197. The barrier between the first two is K = 0.097 MJ/m³. In our tests on insulators semilocal functionals have missed by as much as this K, so which direction is easiest is in some doubt.", "In meV per magnetic atom, the energy along b less that along c is made of +0.085 from spin–orbit coupling in second variation and +0.000 from the dipolar fields between the atoms (without a sample's shape). Half the change in each element's spin–orbit energy is Na +0.000, Mg +0.000, V +0.077, F +0.007. That splits what two elements cause together equally between them, and would add up to the first part if second order were exact.", "Orbital moments are means over a site's atoms, projected on orthogonalised (Löwdin) atomic orbitals, in second variation, and positive where parallel to the atom's spin.", "The anisotropy field 2|K|/M would be 1.47 T and the hardness 2.10, but no field, magnetic hardness or energy product is given as a value where μ₀M is under 0.2 T.", "The dipolar part is summed over the spin density of the run without spin–orbit coupling. It leaves out each atom's field on itself, taking an atom to be all the points that lie nearest to it. With touching spheres as the atoms, it would be +0.001 meV per magnetic atom, in place of +0.000.", "In its projected form, r²SCAN sees the spin density only along the direction that is being tested, so a tilt of the spins away from that direction has no exchange field.", "By the DFT code's own check, the state without spin–orbit coupling may be unstable. No lower one was sought, and it could have another anisotropy.", "The finest k-mesh has 512 points, with a smearing of 0.05 eV. The directions are compared by their free energies at that smearing. The PAW data and the cutoff, of 627 eV, are the defaults of the DFT code.", "The remaining notes are on the crystal's structure and ground state.", "The magnetic order is undecided, since the lowest states are too close to rank with confidence."]}, "run_times": {"this_property": ["r²SCAN single point (12 atoms, 64 k-points, spin-polarised): 9 s on 4 vCPUs (Intel Xeon).", "NumPy and SciPy, dipolar sum over the spin density: 6 s on 4 vCPUs (Intel Xeon).", "r²SCAN single point with force-theorem magnetic anisotropy, continued from the converged state, 2 runs (12 atoms, 64 k-points, spin-polarised): 48 s and 1.8 min (512-point k-mesh for the non-self-consistent bands) on 4 vCPUs (Intel Xeon).", "Together these used 11 vCPU-minutes."]}}